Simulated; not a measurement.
{"formula": "SrTiO3", "space_group": "Imma", "property": "point defect", "of": {"defect": "Li on Sr's site"}, "method": {"name": "r²SCAN supercell at one k-point, searched from several starting structures in PBEsol, corrected for its size, and set against HSE06's band edges", "program": "VASP 6.6.1, with our DFT code for the band edges and the permittivity, and pydefect 0.10.1 for the correction", "known_error": "Twenty-four acceptors' levels were 0.26 eV from measured ones on average, and mostly too deep; formation energies were 0.5 eV off for Schottky and Frenkel pairs, nearly all in halides, and a like calculation of neutral oxygen vacancies was 0.8 eV off."}, "notes": ["Charges from +1 to −1 were calculated, in a supercell of 60 atoms whose images lie 9.6 Å apart. There, at one mean-value k-point, away from Γ, VASP relaxed nine defect structures with PBEsol, and then, with r²SCAN, the best at each charge that the defect held. A relaxation stops, often at its first step in the second functional, once it is predicted to gain under 4 meV more in the first or 8 meV in the second, and that gain is counted. One that runs out of steps may have up to 50 meV left. The size correction (after Kumagai and Oba) uses a static permittivity taken as over 200. In our DFT code's perturbation theory with r²SCAN a polar vibration is imaginary, at 91i cm⁻¹, so the crystal has no static permittivity of its own, and that vibration is taken as real and very soft.", "This Li has no valence electron left to give once the defect's charge is −1, so at +1 the further holes are on the host's atoms. Only the nearest neighbours are listed, so longer bonds may be left out. In such a compound of Ti, HSE06's gap may be too wide as well as too narrow, and the levels' depths err with it. The edges' error also passes into the formation energies of charged states, and of those with a shallow or localised carrier.", "The remaining notes are on the crystal's structure and ground state.", "The gap in r²SCAN is typically 20 to 30% too narrow, by our tests."], "caution": "Some of these results are doubtful; see the notes after them.", "values": {"host_band_gap_eV": 3.38, "stable_charges": [1, -1], "transition_levels": [{"charges": "+1/-1", "above_valence_band_eV": 0.5, "below_conduction_band_eV": 2.88}], "formation_energy_with_fermi_level_at_valence_band_top_eV": {"+1": 1.8, "-1": 2.8}, "formation_energy_with_fermi_level_in_mid_gap_eV": 1.11, "growth_for_these_energies": {"favours_the_defect": "most", "chemical_potentials_from_elements_at_0_K_eV": {"Li": -3.04, "Sr": -6.13}, "in_equilibrium_with": ["O₂ gas at 1000 K and 1 bar", "solid Li₂TiO₃ from the Materials Project", "solid Li₂SrTi₆O₁₄"]}}, "structure": {"cell": {"a": 5.522, "b": 7.805, "c": 5.53}, "sites": [["Sr", "4e", 0, 0.25, 0.5003], ["Ti", "4a", 0, 0, 0], ["O", "4e", 0, 0.25, 0.0228], ["O", "8g", 0.25, 0.5115, 0.25]], "relaxed_in": "r²SCAN", "starting_structure": "a calculated one from the Open Quantum Materials Database"}, "ground_state": {"method": "r²SCAN", "program": "our DFT code", "energy_above_hull_meV_per_atom": 0, "magnetic_order": "none"}, "notes_on_the_results": {"notes": ["By its imaginary polar vibration the perfect crystal would distort at 0 K, and these numbers are for the undistorted form.", "Aligned by the mean electrostatic potential, HSE06's valence-band top lies 0.70 eV below r²SCAN's, and its conduction-band bottom 0.40 eV above r²SCAN's, whose gap is 2.28 eV with the supercell's settings. Unless it is said below, a deep level stays put while those edges move, so its depth changes by that edge's shift.", "The level (+1/−1) takes more than one electron at once (negative U), and there the charge 0 lies 0.27 eV higher with its hole self-trapped (and its self-interaction taken out).", "At a charge of −1, it has 6 O at 2.04 to 2.78 Å, where Sr had 12 O at 2.64 to 2.89 Å (of which 6 O are now 3.11 to 3.59 Å away), and lies 0.9 Å off the site. At a charge of +1, it has 8 O at 1.94 to 3.07 Å, where Sr had 12 O at 2.64 to 2.89 Å (of which 4 O are now 2.98 to 3.63 Å away), and lies 0.7 Å off the site, and one O atom has moved 1.3 Å off its site, and two O have formed a bond of 1.50 Å.", "The following capture's numbers are only for information, and aren't settled, since one of its two states is never stable. At a charge of 0 the defect can capture an electron from the conduction-band bottom, which frees 3.15 eV. The atoms then move, by 1.8 amu^½ Å in mass-weighted distance, and give 0.79 eV to phonons, so the emission peaks at 2.36 eV. Of that relaxation, 0.33 eV is the correction for the cell's size, mostly for the ions' polarisation beyond it. The motion and its forces are only those within the cell. By the forces that set off that motion, the phonons' mean energy is 64 meV, and so the Huang–Rhys factor is 12. That makes the band 0.53 eV wide at half its height in the cold, and 0.57 eV at 300 K. The two states' parabolas cross 1.8 eV up, which is the classical barrier to capture without light. Any error in HSE06's gap passes into these energies. This capture is at the level (0/−1), 0.24 eV above the valence-band top and 3.15 eV below the conduction-band bottom. That isn't among the levels above, since the state at a charge of 0 misses being stable by 0.27 eV where it comes nearest. In that state the hole traps itself. 50% of its orbital is on one O, with 24% in all on two more O nearby. The first O's 2 bonds to Ti, of 1.88 to 2.01 Å, lengthen by between 0.05 and 0.11 Å, and its 3 bonds to Sr, of 2.66 to 2.86 Å, change by between −0.06 and +0.08 Å.", "With the Fermi level at the valence-band top, the formation energy is 2.57 eV at a charge of 0. By these runs that charge is never stable.", "O₂ is taken as no richer than at 1000 K and 1 bar, and all else is at 0 K. With the Fermi level less than 0.58 eV below the conduction-band bottom its energy is below zero, so it would form until it had pushed the Fermi level back.", "The remaining notes are on the crystal's structure and ground state.", "The crystal's relaxation began in space group Pnma with 20 atoms in the primitive cell, and ended within 0.03 Å of the higher symmetry of space group Imma."]}, "run_times": {"this_property": ["Our DFT code, r²SCAN single point, 2 runs (10 atoms): 5 s (4×4×4 k-mesh) and 11 s (300 k-points) on 4 vCPUs (Intel Xeon).", "Our DFT code, HSE06 single point with band energies (10 atoms, 4×4×4 k-mesh, bands at 4 k-points): 26 s on 16 vCPUs (Intel Xeon).", "Our DFT code, r²SCAN single point with band energies (10 atoms, 6×6×6 k-mesh, bands at 4 k-points): 8 s on 4 vCPUs (Intel Xeon).", "Our DFT code, r²SCAN DFPT Γ-point phonons, permittivity and Born charges with their ground state (10 atoms, 5×5×5 k-mesh, further k-points of its own for the field's response): 18 s on 16 vCPUs (AMD EPYC).", "pydefect, finite-size charge corrections, 17 runs: 2 to 4 s each on 4 vCPUs (AMD EPYC), summing to 42 s.", "Its runs, timed or not, include those on the perfect crystal, and any on an element, but not those behind its hull of competing phases."]}}